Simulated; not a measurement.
{"material": "PdSn₃ on 4H-SiC(000-1)", "family": "contacts to silicon carbide", "design": {"semiconductor": "4H-SiC", "face": "(000-1)", "contact": "PdSn3"}, "name": "PdSn₃ on 4H-SiC(000-1)", "semiconductor": "4H-SiC", "semiconductor_face": "(000-1)", "contact": "PdSn3", "contact_structure": "relaxed from COD 1536193", "contact_space_group": "Cmce", "spin": "none, so any magnetic order is left out", "terminating_element": null, "segregated_element": null, "method": "Periodic cells of alternating semiconductor and contact, each with two interfaces and its own orientation of the contact, which takes the strain. The learned potential PET-MAD chose each cell's endings and arrangement. Our DFT code then relaxed all but the semiconductor's middle in r²SCAN (PAW, 480 eV). A barrier joins r²SCAN's Fermi level to the bulk's HSE06 band edges through the electrostatic potential in that middle, with spin–orbit coupling in the valence edge. It is the named face's, and the interface energy is the mean of that face's and the opposite one's. The interface energy is against the bulk semiconductor and the strained contact, whose strain energy is the learned potential's, at the chemical potentials given, which are in the middle of any range that is left free, and against the pure element for any added atoms. That with no reservoir has each cell at the potentials that favour it least, of those that the two crystals allow. A relaxation has settled once its forces are under 0.12 eV/Å and the next step promises under 0.03 eV, or once they are under 0.35 eV/Å and two steps have gained under 0.03 eV.", "check_against_measurements": {"summary": "This method failed its comparison with measurements on such contacts. Against 8 published barriers of cleanly laid or reacted contacts on bare 6H-SiC, it was 0.39 eV off (root mean square), and 0.18 eV too high on average. Seven more, on oxygen-covered 3C-SiC, were 0.71 eV too low. Over all 15, the difference between two contacts was 0.51 eV off, which is worse than the 0.41 eV of predicting none, and had the right sign in only 12 of 23 pairs that differ by 0.2 eV or more. Most compounds, and interface energies, are unchecked. The calculated gaps are 0.11 to 0.14 eV under the measured ones in Hara's thesis (Kyoto University). So these values are this method's, and aren't known to be a real contact's.", "properties": {}}, "notes": ["with one cell, the barrier is that of the arrangement found, and another search could give a different one", "on this polar face the barrier is rough, as the potential's slope in the semiconductor's middle is followed in a straight line to the face", "every interface is clean and at 0 K; the search lets the outer 3 to 4 Å of each crystal mix, which for a reactive metal can take up most or all of the contact, as that may be only 11 Å thick", "the search is short and can miss the lowest arrangement, and the barriers have no image lowering or band bending", "the k-mesh is shifted to leave out the zone's centre, so states at a band's very edge aren't sampled; a negative barrier means that the Fermi level lies in the band, and its size is rough", "VASP supplied the band edges' small steps from the k-mesh to the true extrema, and the spin–orbit shift", "the search could add or remove outer atoms, so the element that meets the contact needn't be the one that usually ends this face"], "electron_barrier_eV": 2.31, "hole_barrier_eV": 0.83, "hse06_band_gap_eV": 3.14, "interface_energy_J_per_m2": 1.63, "interface_energy_with_no_reservoir_J_per_m2": 1.75, "values_are": "means over the cells", "cells_without_a_result": 0, "barrier_standard_error_eV": 0.27, "barrier_standard_error_is": "from the 0.27 eV by which such a contact's cells usually scatter", "chemical_potentials_against_the_elements_eV": {"Si": -0.36, "C": -0.36, "Pd": -0.6, "Sn": -0.2}, "cells": [{"contact_face": "(201)", "contact_strains_percent": [-1.9, -5.1], "area_angstrom2": 65.5, "formula": "C72Pd10Si72Sn25", "electron_barrier_eV": 2.31, "hole_barrier_eV": 0.83, "interface_energy_J_per_m2": 1.63, "rough_electron_barrier_at_the_opposite_face_eV": 1.55, "k_mesh": [4, 4, 1], "largest_force_eV_per_angstrom": 0.076, "relaxation_settled": true, "thickest_mixed_layer_angstrom": 0.0, "contact_atoms": 35, "contact_atoms_over_3.6_angstrom_from_the_semiconductors": 19, "structure_from_the_learned_potential": {"lattice_angstrom": [[-3.076, 5.327, 0.0], [-7.689, -7.991, 0.0], [-4.786, -2.417, 35.274]], "species": ["Pd", "Sn", "Sn", "Sn", "Pd", "Pd", "Sn", "Sn", "Sn", "Pd", "Si", "Si", "Si", "Si", "Si", "Si", "Si", "Si", "C", "C", "C", "C", "C", "C", "C", "C", "Si", "Si", "Si", "Si", "Si", "Si", "Si", "Si", "C", "C", "C", "C", "C", "C", "C", "C", "Si", "Si", "Si", "Si", "Si", "Si", "Si", "Si", "C", "C", "C", "C", "C", "C", "C", "C", "Si", "Si", "Si", "Si", "Si", "Si", "Si", "Si", "C", "C", "C", "C", "C", "C", "C", "C", "Si", "Si", "Si", "Si", "Si", "Si", "Si", "Si", "C", "C", "C", "C", "C", "C", "C", "C", "Si", "Si", "Si", "Si", "Si", "Si", "Si", "Si", "C", "C", "C", "C", "C", "C", "C", "C", "Si", "Si", "Si", "Si", "Si", "Si", "Si", "Si", "C", "C", "C", "C", "C", "C", "C", "C", "Si", "Si", "Si", "Si", "Si", "Si", "Si", "Si", "C", "C", "C", "C", "C", "C", "C", "C", "Si", "Si", "Si", "Si", "Si", "Si", "Si", "Si", "C", "C", "C", "C", "C", "C", "C", "C", "Sn", "Sn", "Pd", "Sn", "Sn", "Sn", "Sn", "Sn", "Pd", "Pd", "Sn", "Sn", "Sn", "Sn", "Sn", "Sn", "Pd", "Pd", "Sn", "Sn", "Sn", "Sn", "Sn", "Sn", "Pd"], "cartesian_positions_angstrom": [[-5.581, 1.895, -14.925], [-1.853, -0.716, -14.85], [-1.844, 2.934, -13.03], [-6.122, -5.55, -12.952], [-6.406, -0.162, -12.946], [-7.695, -7.831, -12.892], [-7.338, -2.793, -13.215], [-4.27, -2.778, -12.957], [-3.798, 0.436, -12.922], [-4.539, 3.028, -12.683], [-10.761, -2.67, -10.484], [-6.167, -0.005, -10.489], [-4.6, 2.695, -10.373], [-9.232, -5.314, -10.38], [-3.106, 0.026, -10.374], [-6.149, -5.337, -10.342], [-4.591, -2.667, -10.347], [-7.667, -2.679, -10.425], [-1.536, 0.888, -9.799], [-6.143, -1.776, -9.787], [-9.213, -1.8, -9.787], [-4.648, 0.906, -9.758], [-3.064, 3.573, -9.738], [-4.608, -4.447, -9.755], [-3.073, -1.75, -9.741], [-7.686, -4.444, -9.763], [-1.538, 0.888, -7.889], [-4.626, 0.894, -7.876], [-3.072, 3.56, -7.864], [-9.222, -1.787, -7.885], [-6.152, -1.771, -7.884], [-4.608, -4.439, -7.867], [-3.076, -1.764, -7.855], [-7.688, -4.437, -7.868], [-3.077, 1.776, -7.259], [-7.69, -0.89, -7.258], [-7.685, -6.219, -7.267], [-6.15, -3.548, -7.256], [-1.536, -0.879, -7.247], [-4.622, -0.881, -7.25], [-6.156, 1.785, -7.244], [-9.222, -3.552, -7.244], [-7.688, -6.216, -5.36], [-6.15, -3.549, -5.356], [-4.616, -0.884, -5.353], [-9.225, -3.55, -5.351], [-7.69, -0.888, -5.356], [-6.152, 1.78, -5.35], [-1.537, -0.883, -5.352], [-3.075, 1.777, -5.358], [-9.228, -1.775, -4.724], [-4.614, -4.439, -4.724], [-3.077, -1.772, -4.722], [-7.688, -4.44, -4.725], [-6.152, -1.775, -4.722], [-4.614, 0.891, -4.723], [-3.075, 3.553, -4.724], [-1.537, 0.891, -4.724], [-9.227, -1.776, -2.832], [-4.614, -4.44, -2.832], [-3.076, -1.776, -2.832], [-7.69, -4.44, -2.832], [-6.152, -1.776, -2.832], [-4.614, 0.888, -2.832], [-3.076, 3.552, -2.832], [-1.538, 0.888, -2.832], [-7.69, -2.664, -2.209], [-6.152, 0.0, -2.209], [-4.614, 2.664, -2.209], [-6.152, -5.327, -2.209], [-4.614, -2.664, -2.209], [-3.076, 0.0, -2.209], [-1.538, 2.664, -2.209], [0.0, 0.0, -2.209], [-7.69, -2.664, -0.315], [-6.152, 0.0, -0.315], [-4.614, 2.664, -0.315], [-6.152, -5.327, -0.315], [-4.614, -2.664, -0.315], [-3.076, 0.0, -0.315], [-1.538, 2.664, -0.315], [0.0, 0.0, -0.315], [-9.227, -1.776, 0.315], [-4.614, -4.44, 0.315], [-3.076, -1.776, 0.315], [-7.69, -4.44, 0.315], [-6.152, -1.776, 0.315], [-4.614, 0.888, 0.315], [-3.076, 3.552, 0.315], [-1.538, 0.888, 0.315], [-9.227, -1.776, 2.203], [-4.614, -4.44, 2.203], [-3.076, -1.776, 2.203], [-7.69, -4.44, 2.203], [-6.152, -1.776, 2.203], [-4.614, 0.888, 2.203], [-3.076, 3.552, 2.203], [-1.538, 0.888, 2.203], [-7.69, -6.215, 2.826], [-6.152, -3.552, 2.826], [-4.614, -0.888, 2.826], [-9.227, -3.552, 2.826], [-7.69, -0.888, 2.826], [-6.152, 1.776, 2.826], [-1.538, -0.888, 2.826], [-3.076, 1.776, 2.826], [-7.689, -6.216, 4.728], [-6.152, -3.552, 4.728], [-4.615, -0.889, 4.725], [-9.226, -3.552, 4.729], [-7.69, -0.888, 4.727], [-6.152, 1.775, 4.725], [-1.538, -0.888, 4.727], [-3.077, 1.775, 4.726], [-9.227, -1.776, 5.359], [-4.615, -4.442, 5.354], [-3.077, -1.777, 5.348], [-7.688, -4.441, 5.359], [-6.154, -1.778, 5.354], [-4.616, 0.886, 5.347], [-3.075, 3.551, 5.354], [-1.538, 0.888, 5.352], [-1.54, 0.886, 7.251], [-3.077, 3.547, 7.254], [-9.228, -1.778, 7.259], [-7.688, -4.443, 7.26], [-3.076, -1.778, 7.247], [-4.615, 0.885, 7.244], [-4.614, -4.445, 7.254], [-6.154, -1.778, 7.254], [-7.691, -7.993, 7.865], [-9.224, -5.329, 7.872], [-3.078, -0.001, 7.85], [-4.615, 2.658, 7.854], [-4.615, -2.67, 7.855], [-6.152, -0.002, 7.861], [-7.692, -2.669, 7.878], [-6.151, -5.331, 7.887], [-10.774, -2.669, 9.773], [-9.229, -5.332, 9.786], [-3.095, 0.004, 9.766], [-4.624, 2.64, 9.772], [-4.613, -2.663, 9.761], [-7.684, -2.666, 9.793], [-6.131, 0.004, 9.78], [-6.144, -5.33, 9.81], [-1.547, 0.879, 10.344], [-3.084, 3.548, 10.342], [-6.149, -1.778, 10.349], [-3.078, -1.774, 10.328], [-9.232, -1.783, 10.383], [-7.684, -4.446, 10.398], [-4.608, 0.882, 10.385], [-4.605, -4.439, 10.37], [-1.632, 0.924, 12.592], [-3.289, 3.412, 12.561], [-4.585, 0.827, 12.595], [-6.083, -1.686, 12.584], [-7.704, -4.386, 12.673], [-3.13, -1.672, 12.561], [-9.322, -1.957, 12.616], [-4.335, -4.343, 12.599], [-5.932, -5.409, 14.455], [-2.483, 0.464, 15.273], [-5.099, 0.968, 15.195], [-9.631, -4.862, 15.3], [-7.532, -7.087, 15.971], [-7.183, -1.144, 16.133], [-5.404, -3.561, 16.589], [-5.236, 3.478, 16.615], [-4.62, -0.845, 17.144], [-2.671, 4.112, 17.682], [-2.994, 1.312, 17.929], [-7.775, -4.694, 17.999], [-8.684, -1.757, 18.681], [-6.312, 0.615, 18.947], [-4.155, -1.549, 19.753], [-0.983, 0.035, 19.642], [-4.796, 2.841, 19.216]]}, "structure_relaxed_in_r2scan": {"lattice_angstrom": [[-3.076, 5.327, 0.0], [-7.689, -7.991, 0.0], [-4.741, -2.46, 35.151]], "species": ["Pd", "Sn", "Sn", "Sn", "Pd", "Pd", "Sn", "Sn", "Sn", "Pd", "Si", "Si", "Si", "Si", "Si", "Si", "Si", "Si", "C", "C", "C", "C", "C", "C", "C", "C", "Si", "Si", "Si", "Si", "Si", "Si", "Si", "Si", "C", "C", "C", "C", "C", "C", "C", "C", "Si", "Si", "Si", "Si", "Si", "Si", "Si", "Si", "C", "C", "C", "C", "C", "C", "C", "C", "Si", "Si", "Si", "Si", "Si", "Si", "Si", "Si", "C", "C", "C", "C", "C", "C", "C", "C", "Si", "Si", "Si", "Si", "Si", "Si", "Si", "Si", "C", "C", "C", "C", "C", "C", "C", "C", "Si", "Si", "Si", "Si", "Si", "Si", "Si", "Si", "C", "C", "C", "C", "C", "C", "C", "C", "Si", "Si", "Si", "Si", "Si", "Si", "Si", "Si", "C", "C", "C", "C", "C", "C", "C", "C", "Si", "Si", "Si", "Si", "Si", "Si", "Si", "Si", "C", "C", "C", "C", "C", "C", "C", "C", "Si", "Si", "Si", "Si", "Si", "Si", "Si", "Si", "C", "C", "C", "C", "C", "C", "C", "C", "Sn", "Sn", "Pd", "Sn", "Sn", "Sn", "Sn", "Sn", "Pd", "Pd", "Sn", "Sn", "Sn", "Sn", "Sn", "Sn", "Pd", "Pd", "Sn", "Sn", "Sn", "Sn", "Sn", "Sn", "Pd"], "cartesian_positions_angstrom": [[-5.639, 1.939, -14.825], [-1.914, -0.654, -14.795], [-1.79, 2.873, -13.026], [-6.147, -5.407, -12.991], [-6.403, -0.173, -12.915], [-7.598, -7.838, -12.895], [-7.573, -2.705, -13.141], [-4.44, -2.733, -13.003], [-3.845, 0.485, -12.871], [-4.478, 3.089, -12.656], [-10.763, -2.685, -10.49], [-6.163, -0.011, -10.474], [-4.588, 2.68, -10.357], [-9.228, -5.33, -10.374], [-3.104, 0.02, -10.372], [-6.147, -5.338, -10.362], [-4.59, -2.679, -10.375], [-7.667, -2.68, -10.408], [-1.533, 0.874, -9.799], [-6.136, -1.783, -9.789], [-9.217, -1.799, -9.798], [-4.646, 0.899, -9.749], [-3.056, 3.56, -9.738], [-4.608, -4.452, -9.763], [-3.069, -1.763, -9.763], [-7.685, -4.45, -9.769], [-1.535, 0.878, -7.889], [-4.628, 0.891, -7.867], [-3.067, 3.553, -7.86], [-9.221, -1.79, -7.889], [-6.147, -1.78, -7.887], [-4.61, -4.447, -7.874], [-3.074, -1.772, -7.863], [-7.686, -4.445, -7.871], [-3.075, 1.769, -7.256], [-7.688, -0.897, -7.259], [-7.686, -6.226, -7.264], [-6.15, -3.556, -7.256], [-1.536, -0.89, -7.246], [-4.618, -0.888, -7.251], [-6.159, 1.779, -7.243], [-9.22, -3.556, -7.244], [-7.688, -6.221, -5.359], [-6.15, -3.554, -5.356], [-4.615, -0.889, -5.353], [-9.225, -3.554, -5.351], [-7.689, -0.893, -5.358], [-6.154, 1.776, -5.35], [-1.537, -0.888, -5.351], [-3.074, 1.772, -5.356], [-9.226, -1.778, -4.725], [-4.613, -4.443, -4.725], [-3.075, -1.775, -4.723], [-7.687, -4.443, -4.726], [-6.151, -1.778, -4.725], [-4.614, 0.888, -4.725], [-3.075, 3.549, -4.725], [-1.536, 0.887, -4.725], [-9.227, -1.776, -2.832], [-4.614, -4.44, -2.832], [-3.076, -1.776, -2.832], [-7.69, -4.44, -2.832], [-6.152, -1.776, -2.832], [-4.614, 0.888, -2.832], [-3.076, 3.552, -2.832], [-1.538, 0.888, -2.832], [-7.69, -2.664, -2.209], [-6.152, 0.0, -2.209], [-4.614, 2.664, -2.209], [-6.152, -5.327, -2.209], [-4.614, -2.664, -2.209], [-3.076, 0.0, -2.209], [-1.538, 2.664, -2.209], [0.0, 0.0, -2.209], [-7.69, -2.664, -0.315], [-6.152, 0.0, -0.315], [-4.614, 2.664, -0.315], [-6.152, -5.327, -0.315], [-4.614, -2.664, -0.315], [-3.076, 0.0, -0.315], [-1.538, 2.664, -0.315], [0.0, 0.0, -0.315], [-9.227, -1.776, 0.315], [-4.614, -4.44, 0.315], [-3.076, -1.776, 0.315], [-7.69, -4.44, 0.315], [-6.152, -1.776, 0.315], [-4.614, 0.888, 0.315], [-3.076, 3.552, 0.315], [-1.538, 0.888, 0.315], [-9.227, -1.776, 2.203], [-4.614, -4.44, 2.203], [-3.076, -1.776, 2.203], [-7.69, -4.44, 2.203], [-6.152, -1.776, 2.203], [-4.614, 0.888, 2.203], [-3.076, 3.552, 2.203], [-1.538, 0.888, 2.203], [-7.69, -6.215, 2.826], [-6.152, -3.552, 2.826], [-4.614, -0.888, 2.826], [-9.227, -3.552, 2.826], [-7.69, -0.888, 2.826], [-6.152, 1.776, 2.826], [-1.538, -0.888, 2.826], [-3.076, 1.776, 2.826], [-7.686, -6.216, 4.728], [-6.15, -3.554, 4.727], [-4.613, -0.891, 4.724], [-9.224, -3.552, 4.729], [-7.688, -0.89, 4.726], [-6.151, 1.773, 4.723], [-1.536, -0.889, 4.726], [-3.074, 1.774, 4.725], [-9.223, -1.776, 5.361], [-4.612, -4.444, 5.354], [-3.073, -1.778, 5.348], [-7.685, -4.441, 5.361], [-6.152, -1.778, 5.355], [-4.612, 0.885, 5.345], [-3.071, 3.55, 5.355], [-1.533, 0.888, 5.354], [-1.534, 0.887, 7.248], [-3.07, 3.548, 7.25], [-9.222, -1.777, 7.259], [-7.681, -4.442, 7.26], [-3.072, -1.779, 7.24], [-4.611, 0.883, 7.236], [-4.609, -4.446, 7.25], [-6.15, -1.779, 7.251], [-7.683, -7.993, 7.869], [-9.218, -5.328, 7.877], [-3.072, 0.0, 7.847], [-4.608, 2.657, 7.849], [-4.61, -2.669, 7.852], [-6.144, -0.003, 7.862], [-7.686, -2.669, 7.886], [-6.145, -5.329, 7.89], [-10.768, -2.668, 9.771], [-9.224, -5.339, 9.785], [-3.089, -0.002, 9.751], [-4.623, 2.635, 9.753], [-4.614, -2.668, 9.751], [-7.679, -2.667, 9.8], [-6.129, -0.008, 9.775], [-6.141, -5.333, 9.809], [-1.548, 0.87, 10.352], [-3.086, 3.542, 10.341], [-6.142, -1.784, 10.366], [-3.077, -1.78, 10.31], [-9.231, -1.783, 10.398], [-7.683, -4.452, 10.415], [-4.606, 0.877, 10.373], [-4.596, -4.442, 10.367], [-1.649, 0.897, 12.584], [-3.33, 3.378, 12.529], [-4.575, 0.82, 12.583], [-6.067, -1.669, 12.609], [-7.695, -4.381, 12.667], [-3.149, -1.68, 12.507], [-9.32, -1.963, 12.618], [-4.331, -4.364, 12.576], [-5.929, -5.383, 14.449], [-2.508, 0.557, 15.286], [-5.149, 1.036, 15.147], [-9.65, -4.753, 15.154], [-7.564, -7.01, 15.983], [-7.171, -1.145, 16.091], [-5.352, -3.485, 16.636], [-5.266, 3.525, 16.578], [-4.632, -0.734, 17.111], [-2.677, 4.122, 17.609], [-2.973, 1.359, 17.876], [-7.79, -4.68, 17.977], [-8.713, -1.763, 18.611], [-6.404, 0.619, 18.859], [-4.15, -1.508, 19.665], [-1.022, 0.025, 19.605], [-4.812, 2.822, 19.153]]}}], "notes_on_the_results": {"notes": ["the search could add or remove atoms at the chemical potentials given, as if from a reservoir, and the interface energy includes what that gained; had the two crystals been their only source, with pure elements left over, the same cells would give 1.75 J/m², or less if those elements reacted in turn"]}, "run_times": ["structure search with the learned potential PET-MAD (179 atoms): 926 s on 16 vCPUs (AMD EPYC).", "r²SCAN relaxation in our DFT code (179 atoms): 216 s on 16 vCPUs (AMD EPYC).", "r²SCAN single point in our DFT code (179 atoms): 466 s on 16 vCPUs (AMD EPYC)."]}